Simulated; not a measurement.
{"formula": "ScRuIn5", "space_group": "P4/mmm", "property": "Bader charges", "method": {"name": "r²SCAN, with Bader's analysis of the density", "program": "our DFT code", "known_error": "In our tests on over 100 crystals, our DFT code's and VASP's mean charges of an element differed by 0.01 e in the median, and by about 0.3 e at most, in perchlorates, where our DFT code's match a calculation with all the electrons."}, "notes": ["Sites are numbered by element in the order of the structure's list, and are given only where an element's atoms differ by 0.05 e or more.", "A Bader charge is not an oxidation state: in a salt it's usually smaller, and in an alloy it also counts how the atoms share the space.", "Our own script averages the atoms' charges, and gives any maximum of the density on a bond between two like atoms of a non-metal or metalloid to those atoms.", "Electrons between the atoms, as in an electride, count as an atom's unless the density has a maximum there."], "structure": {"cell": {"a": 4.563, "c": 7.348}, "sites": [["Sc", "1a", 0, 0, 0], ["Ru", "1b", 0, 0, 0.5], ["In", "1c", 0.5, 0.5, 0], ["In", "4i", 0, 0.5, 0.2969]], "relaxed_in": "r²SCAN", "starting_structure": "a calculated one from the Alexandria database"}, "values": {"mean_charges_e": {"Sc": 1.4, "Ru": -0.9, "In": -0.1}, "charges_of_unlike_sites_e": {"In1": -0.56, "In2": 0.01}, "mean_basin_volumes_Å3": {"Sc": 13.2, "Ru": 21.2, "In": 23.7}}, "ground_state": {"method": "r²SCAN", "program": "our DFT code", "energy_above_hull_meV_per_atom": 24, "magnetic_order": "none"}, "run_times": {"this_property": ["Our DFT code, r²SCAN single point with Bader charges (7 atoms, 576 k-points): 17 s on 4 vCPUs (AMD EPYC)."]}}